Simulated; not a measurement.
{"formula": "Ti2Co2RhIrAl2", "space_group": "P-4m2", "property": "relaxed structure and formation energy", "method": {"name": "r²SCAN", "program": "dft", "known_error": "On magnetic metals in our tests, it missed measured formation enthalpies by 0.08 eV per atom and volumes by 2% on average. Its competing phases and elements may have used any of our builds. Put on one zero, their energies agreed within 0.13 meV per atom in nine of ten, but about one magnetic run in fifty ended in another state."}, "notes": ["A learned potential took the relaxation's first steps, and DFT finished it. No distortion of lower symmetry was looked for, except any that an order of spins or orbitals brings, so the crystal may be unstable against one.", "The values with spin–orbit coupling rest on a further run, with no atom moved and the spins started along c. All the others leave it out.", "The hull is built from a list of measured and predicted phases of these elements, in the same method. Most of those were relaxed by a learned potential and then loosely by DFT, which in a few left the potential's cell as it was.", "In our tests the cohesive energies of 22 transition metals missed by 0.4 eV per atom on average, and a compound carries its elements' errors in proportion.", "The states at the Fermi level are averaged over about 0.1 eV.", "A label such as Co1 counts that element's sites, in the structure's order.", "Our list of phases has no other structure of this formula, so none was compared.", "r²SCAN puts the magnetic metals Cr, Fe and Co too low in energy beside many of their compounds, so one that has been made can seem unstable, most of all where that element is among its competing phases. In our tests, the formation energies of CoSb, Co₂P, Zr₂Co, HfCo₂, FeGe, FeSi and Cr₃Si lay about 0.1 to 0.2 eV per atom above measured ones, but those of Pt's alloys with Cr or Fe (CrPt₃, FePt, FePt₃ and Fe₃Pt) lay about as far below.", "r²SCAN can give a metal moments that are too large, or that the real one lacks, and can choose the wrong order."], "caution": "Some of these results are doubtful; see the notes after them.", "structure": {"cell": {"a": 4.232, "c": 5.98}, "sites": [["Ti", "2g", 0, 0.5, 0.2496], ["Co", "1a", 0, 0, 0], ["Co", "1c", 0.5, 0.5, 0.5], ["Rh", "1b", 0.5, 0.5, 0], ["Ir", "1d", 0, 0, 0.5], ["Al", "2g", 0, 0.5, 0.7511]], "relaxed_in": "r²SCAN", "before_relaxation": {"source": "a calculated one from the Open Quantum Materials Database", "space_group": "P-4m2", "cell": {"a": 4.237, "c": 5.992}, "sites": [["Ti", "2g", 0, 0.5, 0.2489], ["Co", "1a", 0, 0, 0], ["Co", "1c", 0.5, 0.5, 0.5], ["Rh", "1b", 0.5, 0.5, 0], ["Ir", "1d", 0, 0, 0.5], ["Al", "2g", 0, 0.5, 0.7509]]}}, "values": {"formation_energy_eV_per_atom": -0.872, "energy_above_hull_meV_per_atom": 0, "cohesive_energy_eV_per_atom": 5.69, "band_gap_eV": 0.0, "states_at_fermi_level_per_eV_per_atom": 0.3, "unenhanced_sommerfeld_coefficient_mJ_per_K2_per_mol_of_atoms": 0.71, "density_g_per_cm3": 8.73, "volume_Å3_per_atom": 13.38, "magnetic_order": "ferrimagnetic", "kind_of_order_is_decided_in_this_method": false, "net_moment_μB_per_formula_unit": 0.07, "formation_energy_with_spin_orbit_eV_per_atom": -0.868, "band_gap_with_spin_orbit_eV": 0.0, "states_at_fermi_level_with_spin_orbit_per_eV_per_atom": 0.3, "dimensions_of_bonding": 3, "is_polar": false, "nearest_neighbours_Å": {"Co–Al": 2.59, "Rh–Al": 2.59, "Ti–Co": 2.59, "Ti–Ir": 2.59}, "neighbours": {"Ti": "4 Co at 2.59 Å, 2 Rh at 2.59 Å, 2 Ir at 2.59 Å and 6 Al (1 at 2.98, 4 at 2.99 and 1 at 3.00 Å)", "Co1": "4 Al at 2.59 Å, 4 Ti at 2.59 Å, 2 Ir at 2.99 Å and 4 Rh at 2.99 Å", "Co2": "4 Ti at 2.59 Å, 4 Al at 2.59 Å, 2 Rh at 2.99 Å and 4 Ir at 2.99 Å", "Rh": "4 Al at 2.59 Å, 4 Ti at 2.59 Å and 6 Co at 2.99 Å", "Ir": "4 Ti at 2.59 Å, 4 Al at 2.59 Å and 6 Co at 2.99 Å", "Al": "4 Co at 2.59 Å, 2 Rh at 2.59 Å, 2 Ir at 2.59 Å and 6 Ti (1 at 2.98, 4 at 2.99 and 1 at 3.00 Å)"}, "lowest_mixture_of_other_formulas": [{"formula": "TiCoIrAl", "space_group": "F-43m", "share_of_atoms": 0.5, "formation_energy_eV_per_atom": -0.901, "structure_is_from": "Alexandria"}, {"formula": "Co2TiAl", "space_group": "Fm-3m", "share_of_atoms": 0.25, "formation_energy_eV_per_atom": -0.604, "structure_is_from": "the Materials Project"}, {"formula": "Rh2TiAl", "space_group": "I4/mmm", "share_of_atoms": 0.25, "formation_energy_eV_per_atom": -1.077, "structure_is_from": "OQMD"}], "energy_above_that_mixture_meV_per_atom": -1}, "notes_on_the_results": {"notes": ["Another order lies about as low in the rougher runs, and the net moment is small, so the kind of order isn't decided.", "The formation energy is relative to ω-Ti (lower in r²SCAN than its usual form), ferromagnetic fcc Co (lower in r²SCAN than its usual form), fcc Rh, fcc Ir and fcc Al.", "Its electrons could fill whole bands, but these overlap the next by at least 1.54 eV."]}, "run_times": {"relaxation_and_ground_state": ["The learned potential PET-OMat, first guess at the structure, which DFT may not use (8 atoms): 7 s on 4 vCPUs (Intel Xeon).", "r²SCAN single point, 8 runs (8 atoms): from 14 s (294 k-points, light settings) to 63 s (810 k-points, spin-polarised) on 4 vCPUs (Intel Xeon), summing to 3.7 min.", "r²SCAN single point, 9 runs (spin-polarised): from 11 s (16 atoms, 144 k-points, light settings) to 55 s (16 atoms, 432 k-points) on 16 vCPUs, summing to 3.1 min.", "r²SCAN relaxation, 5 runs (spin-polarised): from 11 s (8 atoms, 392 k-points, 4 steps) to 71 s (16 atoms, 432 k-points, 4 steps) on 16 vCPUs, summing to 2.3 min.", "r²SCAN single point with band energies (8 atoms, 864 k-points, bands at 207 k-points, spin-polarised): 28 s on 16 vCPUs (Intel Xeon).", "r²SCAN single point with density of states (8 atoms, 245 k-points, 1,960-point k-mesh for the density of states, spin-polarised): 8 s on 16 vCPUs (AMD EPYC).", "r²SCAN+SOC single point with density of states (8 atoms, 245 k-points, 1,960-point k-mesh for the density of states): 17 s on 16 vCPUs (AMD EPYC).", "Together these used 1.9 vCPU-hours."]}}